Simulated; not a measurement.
{"formula": "LaMn2CmO6", "space_group": "Pmc2_1", "property": "orbital make-up of the electronic states", "method": {"name": "r²SCAN+U (U = 1.7 eV on Mn), with Löwdin's projections of the states", "program": "our DFT code", "known_error": "In our tests on eleven compounds of Cr to Ni, VASP's U, which acts on other orbitals than our DFT code's, gave the d states 1 to 9 points more of the valence edge, in one made the lowest empty state another band's, and moved the d states' centre up by up to 0.4 eV and the anion's p down by up to 0.6 in the five where those were compared, while another choice of orbitals often changes a share by 10 to 60% of itself."}, "notes": ["Our DFT code projects the states on free atoms' orbitals, made orthogonal by Löwdin's method, and our own script averages over energy, so counts and shares are approximate.", "A shell's centre is the mean energy of the middle 80% of its filled states, over all its element's atoms, and its marks are the means around their 10% and 90% points. Its count includes its share of the bonds, so a formally empty shell has one too.", "What a shell has below the lowest energy that is counted, as in the 2s bands of N, O and F, is left out, so its count can be short.", "Energies are from the valence-band top, and states are counted down to −12 eV. A shell may have gaps between its marks, so its centre is a mean and needn't be a level. Weight in a distant band can pull a mark far out, and the centre too.", "The U lowers the filled states of the shell that it acts on and raises the empty ones, so these figures depend on its size.", "In reality the 5f states of Cm are much changed by spin–orbit coupling and by correlation, which are left out, so their figures are only a rough guide.", "The shares of the highest filled and the lowest empty state are means over any states that are degenerate with them. Those within 0.3 eV can differ, since a flatter band nearby can outweigh that state.", "The rest of the states lies in shells that aren't named, such as most elements' outer s, or in no orbital, as between the atoms. Most metals' empty p shells aren't projected on, so their neighbours' counts and shares take in part of that weight.", "The d shells of La and Cm are wide enough to take in part of the neighbours' states, so their weight in the filled states can be too high.", "The f shell of La is empty in the free atom, so its count is mixed in from other states, and its weight in the filled states depends much on the projection.", "The remaining notes are on the crystal's structure and ground state.", "Nearly all the compounds of Cm from which the hull is built are copies of like elements' compounds, so a missing competing phase is likelier than usual.", "In our tests on oxides, the gap in r²SCAN with a U missed measured ones by 0.5 eV on average, and was about as often too wide as too narrow.", "r²SCAN+U can choose the wrong magnetic order, or give one to a crystal that really has none."], "caution": "The crystal's structure or ground state is in some doubt; see the notes after the results.", "structure": {"cell": {"a": 7.634, "b": 5.47, "c": 5.829}, "sites": [["La", "2a", 0, 0.2387, 0], ["Mn", "4c", 0.2535, 0.2483, 0.4401], ["Cm", "2b", 0.5, 0.2641, 0.8698], ["O", "2a", 0, 0.329, 0.4247], ["O", "2b", 0.5, 0.1534, 0.4674], ["O", "4c", 0.2105, 0.0343, 0.755], ["O", "4c", 0.2992, 0.4676, 0.1262]], "relaxed_in": "r²SCAN+U (U = 1.7 eV on Mn)", "starting_structure": "a guess, made by putting other elements into another crystal's structure, with its cell estimated from like compounds, by learned potentials and a fit to DFT's volumes"}, "values": {"filled_shells": {"La 5d": {"electrons_per_atom": 1.2, "centre_eV": -4.14, "lower_mark_eV": -5.9, "upper_mark_eV": -2.3}, "La 4f": {"electrons_per_atom": 0.2, "centre_eV": -3.14, "lower_mark_eV": -5.3, "upper_mark_eV": -1.7}, "Mn 3d": {"electrons_per_atom": 4.9, "centre_eV": -4.21, "lower_mark_eV": -6.1, "upper_mark_eV": -1.5}, "Cm 6d": {"electrons_per_atom": 1.2, "centre_eV": -4.27, "lower_mark_eV": -6.0, "upper_mark_eV": -2.1}, "Cm 5f": {"electrons_per_atom": 7.1, "centre_eV": -1.88, "lower_mark_eV": -3.2, "upper_mark_eV": -1.3}, "O 2p": {"electrons_per_atom": 4.9, "centre_eV": -3.73, "lower_mark_eV": -5.9, "upper_mark_eV": -1.8}}, "shares_within_0.3_eV_of_the_valence_band_top_percent": {"O 2p": 50, "Mn 3d": 42, "Cm 5f": 1, "La 5d": 1, "La 4f": 1, "the rest": 6}, "shares_within_0.3_eV_of_the_conduction_band_bottom_percent": {"Mn 3d": 59, "O 2p": 27, "La 5d": 1, "Cm 6d": 1, "the rest": 11}, "shares_of_the_highest_filled_state_percent": {"O 2p": 50, "Mn 3d": 42, "Cm 5f": 1, "La 4f": 1, "the rest": 7}, "shares_of_the_lowest_empty_state_percent": {"Mn 3d": 62, "O 2p": 23, "La 5d": 1, "Cm 6d": 1, "Cm 5f": 1, "the rest": 12}, "other_spins_edge_below_the_valence_band_top_eV": 1.08, "other_spins_edge_above_the_conduction_band_bottom_eV": 2.15, "top_and_bottom_have_opposite_spins": false}, "ground_state": {"method": "r²SCAN+U", "program": "our DFT code", "energy_above_hull_meV_per_atom": 5, "magnetic_order": "ferrimagnetic"}, "notes_on_the_results": {"notes": ["The remaining notes are on the crystal's structure and ground state.", "The electrons with a U may settle in several states, and this is the lowest that a search found in this cell."]}, "run_times": {"this_property": ["Our DFT code, r²SCAN+U single point with density of states (20 atoms, 120 k-points, 800-point k-mesh for the density of states, spin-polarised): 4.1 min on 16 vCPUs (Intel Xeon)."]}}